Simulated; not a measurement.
{"formula": "CsNiGaF6", "space_group": "Imma", "property": "refractive index and optical absorption", "method": {"name": "r²SCAN+U by independent particles, moved to HSE06's gap, without excitons, local fields, phonons or spin–orbit coupling", "program": "dft", "known_error": "We have no test on magnets, and in our tests on 54 other crystals with direct gaps over 1.2 eV, it missed the refractive index measured below the gap by 3% on average."}, "notes": ["In a magnet one shift for all transitions is crude, and those within an ion's own shell, which colour many such crystals, are missing.", "The onsets share the error of HSE06's gap. In our tests on 44 magnetic insulators of 3d metals, HSE06 missed the measured gap, mostly an edge of absorption, by 0.7 eV on average, and was usually too wide.", "The remaining notes are on the crystal's structure and ground state.", "In our tests on five chlorides and bromides, the gap in r²SCAN with a U was up to 1.5 eV too narrow. We have tested no fluoride, whose gap may be several eV too narrow.", "r²SCAN+U can choose the wrong magnetic order, or give one to a crystal that really has none."], "values": {"refractive_index_at_long_wavelengths": 1.5, "electronic_permittivity": 2.24, "refractive_index_at_589_nm": 1.51, "refractive_index_at_589_nm_by_polarisation": {"along a": 1.51, "along b": 1.5, "along c": 1.51}, "birefringence_at_long_wavelengths": 0.009, "birefringence_at_589_nm": 0.01, "abbe_number": 81, "onset_of_direct_absorption_at_1_per_μm_eV": 6.37, "onset_above_band_gap_eV": 0.43, "onset_of_direct_absorption_at_10_per_μm_eV": 8.31, "direct_absorption_at_589_nm_per_μm": 0, "efficiency_of_an_ideal_solar_cell_0.5_μm_thick_by_direct_absorption_percent": 0.0}, "structure": {"cell": {"a": 7.243, "b": 7.285, "c": 10.254}, "sites": [["Cs", "4e", 0, 0.25, 0.6211], ["Ni", "4c", 0.25, 0.25, 0.25], ["Ga", "4a", 0, 0, 0], ["F", "4e", 0, 0.25, 0.3261], ["F", "4e", 0, 0.25, 0.9396], ["F", "16j", 0.1854, 0.0485, 0.1225]], "relaxed_in": "r²SCAN+U (U = 2.4 eV on Ni)", "starting_structure": "a calculated one from the Materials Project"}, "ground_state": {"method": "r²SCAN+U", "program": "dft", "energy_above_hull_meV_per_atom": 0, "magnetic_order": "antiferromagnetic"}, "notes_on_the_results": {"notes": ["Every transition is moved up by 1.00 eV, which makes the least direct gap 5.94 eV, as in HSE06. That is also its band gap.", "The transition across r²SCAN+U's least direct gap, at Γ, is forbidden or nearly so: its Kane energy 2|p|²/m is under 0.01 eV. The first transition at that point whose mean Kane energy is 1 eV or more lies 2.01 eV higher.", "Direct absorption that is under 1 per μm, but can still matter in a thick piece, begins at the least direct gap of 5.94 eV.", "Some polarisation reaches 1 per μm at 6.35 eV, and at 7.01 eV all of them do, a spread of 0.65 eV. By axis, it is first reached at 6.36 eV along a, 7.01 eV along b and 6.35 eV along c.", "Up to 13 eV, the mean ε₂, smoothed by 0.1 eV, has peaks of 0.23 at 7.4 eV, 0.96 at 8.8 eV, 1.0 at 9.5 eV and 1.3 at 11.8 eV."]}, "run_times": {"this_property": ["HSE06 single point with band energies (18 atoms, 3×3×3 k-mesh, bands at 5 k-points, spin-polarised): 73 s on 16 vCPUs (Intel Xeon).", "r²SCAN+U single point with independent-particle optics (18 atoms, 5×5×5 k-mesh, 149 bands, k·p interpolation between the k-points, spin-polarised): 84 s on 16 vCPUs (Intel Xeon).", "r²SCAN+U single point with independent-particle optics (18 atoms, 5×5×5 k-mesh, 1 k-point for the optics, 46 empty bands, spin-polarised): 50 s on 16 vCPUs (Intel Xeon).", "Together these used 55 vCPU-minutes."]}}